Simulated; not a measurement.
{"formula": "CsTlSiTe3", "space_group": "C2/m", "property": "orbital make-up of the electronic states", "method": {"name": "r²SCAN+rVV10, with Löwdin's projections of the states", "program": "our DFT code", "known_error": "In our tests on 61 crystals, our DFT code and VASP agreed within 0.05 eV on a centre and 1 point on a share nine times in ten, but another choice of orbitals often changes a share by 10 to 60% of itself, and typically moves a centre by 0.1 eV, or by 0.3 for an early metal's d and 0.7 for a metal's p."}, "notes": ["Our DFT code projects the states on free atoms' orbitals, made orthogonal by Löwdin's method, and our own script averages over energy, so counts and shares are approximate.", "A shell's centre is the mean energy of the middle 80% of its filled states, over all its element's atoms, and its marks are the means around their 10% and 90% points. Its count includes its share of the bonds, so a formally empty shell has one too.", "Energies are from the valence-band top, and states are counted down to −17 eV. A shell may have gaps between its marks, so its centre is a mean and needn't be a level. Weight in a distant band can pull a mark far out, and the centre too.", "The shares of the highest filled and the lowest empty state are means over any states that are degenerate with them. Those within 0.3 eV can differ, since a flatter band nearby can outweigh that state.", "The rest of the states lies in shells that aren't named, such as most elements' outer s, or in no orbital, as between the atoms. Most metals' empty p shells aren't projected on, so their neighbours' counts and shares take in part of that weight.", "The empty d shell of Cs isn't projected on, so the other atoms' shares take in part of that weight.", "These states are calculated without spin–orbit coupling, which would split Cs 5p, Te 5p and Tl 6p.", "The remaining notes are on the crystal's structure and ground state.", "The gap in r²SCAN+rVV10 is typically 20 to 30% too narrow, by our tests.", "With spin–orbit coupling a gap in r²SCAN+rVV10 is usually too narrow, so it needn't be nearer the real one than the gap without."], "values": {"filled_shells": {"Cs 5p": {"electrons_per_atom": 6.0, "centre_eV": -8.17, "lower_mark_eV": -8.3, "upper_mark_eV": -8.0}, "Tl 6s": {"electrons_per_atom": 1.9, "centre_eV": -4.38, "lower_mark_eV": -5.6, "upper_mark_eV": -0.7}, "Tl 6p": {"electrons_per_atom": 1.1, "centre_eV": null, "lower_mark_eV": null, "upper_mark_eV": -0.4}, "Si 3p": {"electrons_per_atom": 2.5, "centre_eV": null, "lower_mark_eV": null, "upper_mark_eV": -1.9}, "Te 5s": {"electrons_per_atom": 1.8, "centre_eV": -10.14, "lower_mark_eV": -11.8, "upper_mark_eV": -5.4}, "Te 5p": {"electrons_per_atom": 4.5, "centre_eV": -1.53, "lower_mark_eV": -4.8, "upper_mark_eV": -0.2}}, "shares_within_0.3_eV_of_the_valence_band_top_percent": {"Te 5p": 87, "Tl 6s": 6, "Tl 6p": 3, "Si 3p": 1, "the rest": 3}, "shares_within_0.3_eV_of_the_conduction_band_bottom_percent": {"Te 5p": 45, "Tl 6p": 13, "Si 3p": 9, "Tl 6s": 2, "Te 5s": 1, "the rest": 30}, "shares_of_the_highest_filled_state_percent": {"Te 5p": 78, "Tl 6s": 15, "Tl 6p": 3, "the rest": 3}, "shares_of_the_lowest_empty_state_percent": {"Te 5p": 42, "Tl 6p": 14, "Si 3p": 9, "Tl 6s": 2, "Te 5s": 2, "the rest": 31}}, "structure": {"cell": {"a": 14.221, "b": 7.467, "c": 10.522, "beta": 124.38}, "sites": [["Cs", "4i", 0.2042, 0, 0.841], ["Tl", "4i", 0.3912, 0, 0.6126], ["Si", "4i", 0.1196, 0, 0.1923], ["Te", "4g", 0, 0.2517, 0], ["Te", "4i", 0.1128, 0, 0.4212], ["Te", "4i", 0.319, 0, 0.2655]], "relaxed_in": "r²SCAN+rVV10", "starting_structure": "a calculated one from the Open Quantum Materials Database"}, "ground_state": {"method": "r²SCAN+rVV10", "program": "our DFT code", "energy_above_hull_meV_per_atom": 8, "magnetic_order": "none"}, "notes_on_the_results": {"notes": ["Part of Tl 6p lies far down, among the s bands, which pull its lower mark down to −10.5 eV, and can pull its centre too, which comes out at −2.57 eV, so neither is given as a value.", "Part of Si 3p lies far down, among the s bands, which pull its lower mark down to −10.6 eV, and can pull its centre too, which comes out at −4.50 eV, so neither is given as a value.", "The highest energy at which Cs 5p holds most of the states is −8.02 eV, and the next band begins 1.10 eV above that."]}, "run_times": {"this_property": ["Our DFT code, r²SCAN+rVV10 single point with density of states (12 atoms, 4×4×4 k-mesh, 9×9×9 k-mesh for the density of states): 1.9 min on 16 vCPUs (Intel Xeon)."]}}